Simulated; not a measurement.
{"formula": "Ca3PdPt8", "space_group": "R-3m", "property": "relaxed structure and formation energy", "method": {"name": "r²SCAN", "program": "our DFT code", "known_error": "On alloys and other crystals with few anions or none in our tests, it missed measured formation enthalpies by 0.05 eV per atom and volumes by 1.5% on average. Its competing phases and elements may have used any of our builds. Put on one zero, their energies agreed within 0.13 meV per atom in nine of ten, but about one magnetic run in fifty ended in another state."}, "notes": ["A learned potential took the relaxation's first steps, and DFT finished it. No distortion of lower symmetry was looked for, except any that an order of spins or orbitals brings, so the crystal may be unstable against one.", "The values with spin–orbit coupling rest on a further run, with no atom moved. All the others leave it out. In our tests on six compounds, our DFT code and VASP differed by 0.01 eV per atom on average in the coupling's effect on the formation energy.", "The hull is built from a list of measured and predicted phases of these elements, in the same method. Most of those were relaxed by a learned potential and then loosely by DFT, which in a few left the potential's cell as it was.", "In our tests the cohesive energies of 22 transition metals missed by 0.4 eV per atom on average, and a compound carries its elements' errors in proportion.", "The states at the Fermi level are averaged over about 0.1 eV.", "A label such as Ca1 counts that element's sites, in the structure's order.", "The formation energy is relative to fcc Ca, fcc Pd (ferromagnetic in r²SCAN, unlike the real metal; the moments lower that metal by about 10 meV per Pd atom) and fcc Pt."], "caution": "Some of these results are doubtful; see the notes after them.", "values": {"formation_energy_eV_per_atom": -0.784, "energy_above_hull_meV_per_atom": 38, "cohesive_energy_eV_per_atom": 5.43, "band_gap_eV": 0.0, "states_at_fermi_level_per_eV_per_atom": 0.61, "unenhanced_sommerfeld_coefficient_mJ_per_K2_per_mol_of_atoms": 1.44, "density_g_per_cm3": 13.47, "volume_Å3_per_atom": 18.35, "magnetic_order": "none", "formation_energy_with_spin_orbit_eV_per_atom": -0.762, "band_gap_with_spin_orbit_eV": 0.0, "states_at_fermi_level_with_spin_orbit_per_eV_per_atom": 0.62, "dimensions_of_bonding": 3, "is_polar": false, "nearest_neighbours_Å": {"Pt–Pt": 2.67, "Pd–Pt": 2.68, "Ca–Pt": 3.07}, "neighbours": {"Ca1": "18 Pt (6 at 3.10 and 12 at 3.48 Å) and 2 Ca at 3.71 Å", "Ca2": "9 Pt (6 at 3.07 and 3 at 3.26 Å), 3 Pd at 3.18 Å and 4 Ca (3 at 3.40 and 1 at 3.71 Å)", "Pd": "6 Pt at 2.68 Å and 6 Ca at 3.18 Å [icosahedron]", "Pt1": "9 Pt (3 at 2.68, 3 at 2.73 and 3 at 3.10 Å) and 3 Ca at 3.10 Å", "Pt2": "6 Pt at 2.67 to 2.73 Å, 1 Pd at 2.68 Å and 5 Ca (2 at 3.07, 1 at 3.26 and 2 at 3.48 Å) [icosahedron]"}, "lowest_mixture_of_other_formulas": [{"formula": "CaPt3", "space_group": "R-3m", "share_of_atoms": 0.5, "formation_energy_eV_per_atom": -0.824, "structure_is_by_analogy": true}, {"formula": "Ca3Pd2Pt7", "space_group": "R-3m", "share_of_atoms": 0.5, "formation_energy_eV_per_atom": -0.821, "structure_is_from": "OQMD"}], "energy_above_that_mixture_meV_per_atom": 38}, "structure": {"cell": {"a": 5.377, "c": 26.392}, "sites": [["Ca", "3a", 0, 0, 0], ["Ca", "6c", 0, 0, 0.1404], ["Pd", "3b", 0, 0, 0.5], ["Pt", "6c", 0, 0, 0.3326], ["Pt", "18h", 0.1653, 0.8347, 0.2493]], "relaxed_in": "r²SCAN", "before_relaxation": {"source": "a calculated one from the Open Quantum Materials Database", "space_group": "R-3m", "cell": {"a": 5.413, "c": 26.696}, "sites": [["Ca", "3a", 0, 0, 0], ["Ca", "6c", 0, 0, 0.1408], ["Pd", "3b", 0, 0, 0.5], ["Pt", "6c", 0, 0, 0.3324], ["Pt", "18h", 0.1653, 0.8347, 0.249]]}}, "notes_on_the_results": {"notes": ["Another structure of this formula, one from Alexandria in space group R3m, lies 26 meV per atom below the crystal. That structure has a formation energy of −0.810 eV per atom and 18.1 Å³ per atom, and is listed with 12 atoms in its primitive cell. On its own mesh of k-points, that structure's gap is zero in r²SCAN.", "No lower state came from starting with parallel or opposed spins."]}, "run_times": {"relaxation_and_ground_state": ["The learned potential PET-MAD, first guess at the structure, which DFT may not use (12 atoms): 13 s on 4 vCPUs (AMD EPYC).", "Our DFT code, r²SCAN single point, 9 runs (12 atoms): from 12 s (196 k-points, light settings) to 89 s (196 k-points, spin-polarised, light settings) on 4 vCPUs (Intel Xeon), summing to 6.5 min.", "Our DFT code, r²SCAN single point, 3 runs (12 atoms, 196 k-points, spin-polarised, light settings): 20 to 64 s each on 16 vCPUs (Intel Xeon), summing to 2.1 min.", "Our DFT code, r²SCAN relaxation, 2 runs (12 atoms): 13 s (196 k-points, 5 steps) and 14 s (500 k-points, 4 steps) on 16 vCPUs (Intel Xeon).", "Our DFT code, r²SCAN single point with band energies (12 atoms, 242 k-points, bands at 98 k-points): 13 s on 16 vCPUs (Intel Xeon).", "Our DFT code, r²SCAN single point with density of states (12 atoms, 108 k-points, 864-point k-mesh for the density of states): 7 s on 16 vCPUs (AMD EPYC).", "Our DFT code, r²SCAN+SOC single point with density of states (12 atoms, 108 k-points, 864-point k-mesh for the density of states): 34 s on 16 vCPUs (Intel Xeon).", "Together these used 82 vCPU-minutes."]}}